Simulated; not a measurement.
{"formula": "VCrRuGe", "space_group": "F-43m", "property": "Mössbauer parameters", "of": {"nucleus": "99Ru"}, "method": {"name": "r²SCAN", "program": "dft", "known_error": "In our tests its isomer shifts missed 11 measured ones by 0.06 mm/s on average, of a range of 1.9."}, "notes": ["The parameters are for atoms at rest. Velocities are for the γ ray of 89.4 keV.", "The hyperfine field rests on the calculated magnetic order, leaves out its orbital and dipolar parts, which can be as large, and isn't given as a value. In our tests on two oxides, with parallel spins, it was 0.9 and 2.9 times the measured one.", "The isomer shift is against Ru metal, from the density at the nucleus by a straight line that is fitted to the measured shifts of 11 sites. Four of those are complex ions, which we calculated in salts of our own choice.", "The remaining notes are on the crystal's structure and ground state.", "r²SCAN puts the magnetic metals Cr, Fe and Co too low in energy beside many of their compounds, so one that has been made can seem unstable, most of all where that element is among its competing phases.", "r²SCAN can give a metal moments that are too large, or that the real one lacks, and can choose the wrong order."], "structure": {"cell": {"a": 5.942}, "sites": [["V", "4a", 0, 0, 0], ["Cr", "4c", 0.25, 0.25, 0.25], ["Ru", "4d", 0.75, 0.75, 0.75], ["Ge", "4b", 0.5, 0.5, 0.5]], "relaxed_in": "r²SCAN", "starting_structure": "a calculated one from the Open Quantum Materials Database"}, "values": {"sites": {"Ru": {"isomer_shift_mm_per_s": -0.31, "quadrupole_coupling_mm_per_s": 0, "contact_hyperfine_field_T": null}}}, "ground_state": {"method": "r²SCAN", "program": "dft", "energy_above_hull_meV_per_atom": 59, "magnetic_order": "ferrimagnetic"}, "notes_on_the_results": {"notes": ["At Ru the calculation gives a contact hyperfine field of −10.5 T, counted as positive along the crystal's net spin moment.", "By Löwdin's projections, Ru's d orbitals hold 7.48 electrons. These counts move charge from anions to cations, so they compare only between sites with like neighbours, and to about 0.03 electron."]}, "run_times": {"this_property": ["r²SCAN single point with electric field gradients (4 atoms, 27×27×27 k-mesh, spin-polarised): 56 s on 16 vCPUs (AMD EPYC).", "r²SCAN single point with electric field gradients (4 atoms, 20×20×20 k-mesh, spin-polarised): 85 s on 4 vCPUs (AMD EPYC).", "r²SCAN single point (4 atoms, 16×16×16 k-mesh, spin-polarised): 51 s on 4 vCPUs (AMD EPYC).", "Together these used 24 vCPU-minutes."]}}